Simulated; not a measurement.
{"formula": "Tl3HfSb3Se8", "space_group": "R-3m", "property": "Mössbauer parameters", "of": {"nucleus": "121Sb"}, "method": {"name": "r²SCAN+rVV10", "program": "dft", "known_error": "In our tests its isomer shifts missed 16 measured ones by 0.5 mm/s on average, and its quadrupole couplings missed 83 measured ones of various elements, three of them Sb's, by 10% in the median."}, "notes": ["The parameters are for atoms at rest. Velocities are for the γ ray of 37.13 keV. The coupling is eQVzz, for the ground level's tabulated quadrupole moment Q of −543 mb (Stone, IAEA, INDC(NDS)-0833, 2021).", "The isomer shift is against InSb, from the density at the nucleus by a straight line that is fitted to the measured shifts of 16 sites. In our tests that line put InSb itself at +0.47 mm/s, and not at zero. How well it ranks similar crystals hasn't been tested.", "Spin–orbit coupling is left out, which can move the gradients at and beside Tl, Hf and Sb. In our tests it moved some heavy elements' by next to nothing, and Bi's in Bi₂Se₃ by over half.", "The remaining notes are on the crystal's structure and ground state.", "The ground state's two gaps alone don't show whether spin–orbit coupling has inverted the bands.", "With spin–orbit coupling a gap in r²SCAN+rVV10 is usually too narrow, unless the bands are inverted, so it needn't be nearer the real one than the gap without."], "caution": "The crystal's structure or ground state is in some doubt; see the notes after the results.", "structure": {"cell": {"a": 8.14, "c": 22.873}, "sites": [["Tl", "9d", 0.5, 0, 0.5], ["Hf", "3a", 0, 0, 0], ["Sb", "9e", 0.5, 0, 0], ["Se", "6c", 0, 0, 0.2618], ["Se", "18h", 0.1581, 0.8419, 0.0672]], "relaxed_in": "r²SCAN+rVV10", "starting_structure": "a calculated one from the Alexandria database"}, "values": {"sites": {"Sb": {"isomer_shift_mm_per_s": -7.72, "quadrupole_coupling_mm_per_s": -1.18, "Vzz_1e21_V_per_m2": 2.68, "asymmetry": 0.69, "Vzz_axis": "at right angles to c"}}}, "ground_state": {"method": "r²SCAN+rVV10", "program": "dft", "energy_above_hull_meV_per_atom": 14, "magnetic_order": "none"}, "notes_on_the_results": {"notes": ["By Löwdin's projections, Sb's valence shell holds 1.93 s and 2.39 p electrons, of which the p orbital along the axis of Vzz holds 0.78 electrons, and the two across it 0.81 each on average. These counts move charge from anions to cations, so they compare only between sites with like neighbours, and to about 0.03 electron. In our tests an imbalance of under 0.2 electron followed the gradient poorly. In a few test crystals an s electron was worth about −19 mm/s of shift, and a p electron +1.", "The remaining notes are on the crystal's structure and ground state.", "In r²SCAN+rVV10, a gap as narrow as this crystal's is often half the real one, or less."]}, "run_times": {"this_property": ["r²SCAN+rVV10 single point with electric field gradients (15 atoms, 108 k-points): 38 s on 4 vCPUs (Intel Xeon).", "r²SCAN+rVV10 single point (15 atoms, 108 k-points): 91 s on 4 vCPUs (Intel Xeon).", "Together these used 8.6 vCPU-minutes."]}}